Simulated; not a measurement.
{"formula": "MnPt6Ga", "space_group": "P4/mmm", "property": "Bader charges", "method": {"name": "r²SCAN, with Bader's analysis of the density", "program": "our DFT code", "known_error": "In our tests on over 100 crystals, our DFT code's and VASP's mean charges of an element differed by 0.01 e in the median, and by about 0.3 e at most, in perchlorates, where our DFT code's match a calculation with all the electrons."}, "notes": ["A Bader charge is not an oxidation state: in a salt it's usually smaller, and in an alloy it also counts how the atoms share the space.", "Our own script averages the atoms' charges, and gives any maximum of the density on a bond between two like atoms of a non-metal or metalloid to those atoms.", "Electrons between the atoms, as in an electride, count as an atom's unless the density has a maximum there.", "The values leave out spin–orbit coupling.", "The remaining notes are on the crystal's structure and ground state.", "r²SCAN can give a metal moments that are too large, or that the real one lacks, and can choose the wrong order."], "structure": {"cell": {"a": 3.92, "c": 7.784}, "sites": [["Mn", "1a", 0, 0, 0], ["Pt", "1c", 0.5, 0.5, 0], ["Pt", "1d", 0.5, 0.5, 0.5], ["Pt", "4i", 0, 0.5, 0.2508], ["Ga", "1b", 0, 0, 0.5]], "relaxed_in": "r²SCAN", "starting_structure": "a calculated one from the Alexandria database"}, "values": {"mean_charges_e": {"Mn": 1.13, "Pt": -0.36, "Ga": 1.0}, "mean_basin_volumes_Å3": {"Mn": 9.6, "Pt": 16.6, "Ga": 10.2}}, "ground_state": {"method": "r²SCAN", "program": "our DFT code", "energy_above_hull_meV_per_atom": 19, "magnetic_order": "ferromagnetic"}, "run_times": {"this_property": ["Our DFT code, r²SCAN single point with Bader charges (8 atoms, 784 k-points, spin-polarised): 78 s on 4 vCPUs (AMD EPYC)."]}}